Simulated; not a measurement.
{"formula": "SrYPt2P2", "space_group": "P-3m1", "property": "optical response and colour of a metal", "method": {"name": "r²SCAN", "program": "dft", "known_error": "In our tests on 21 metals, its reflectance near 633 nm missed the measured one by 4 percentage points in the median, but by 19 to 28 in copper, TiN and AuAl₂, and in an earlier test by 38 in VN."}, "notes": ["The spectrum is that of independent particles, without local fields or spin–orbit coupling. The free electrons' damping isn't calculated, but taken as 0.1 eV. The transitions between bands are smeared by 0.1 eV, and their lifetimes, which would smooth peaks and dips, are left out.", "A reflectance is a flat surface's at normal incidence, and the colour is that of its mirror reflection in daylight. They and ε are means over polarisations. The film is free-standing and has that mean ε, and the sunlight is AM1.5G. The sphere is far smaller than the wavelength, and a value for a range is a mean over photon energy.", "The lowest plasmon is taken as the first energy at which ε₁ rises through zero with an ε₂ under 2, or under 5 if that zero is sharp. The strongest peak of energy loss can lie far higher. Over 8 eV ε₁ often grazes zero, so the plasmon can be many eV wide, and another zero could have counted. Its energy hasn't been tested against measurement."], "values": {"unscreened_plasma_energy_of_free_electrons_eV": 4.05, "least_unscreened_plasma_energy_over_polarisations_eV": 0.56, "polarisation_of_plasmon_and_onset": "across c", "lowest_plasmon_eV": 15.74, "interband_onset_eV": null, "reflectance_percent": {"450 nm": 30, "550 nm": 42, "633 nm": 50, "650 nm": 52}, "permittivity_at_633_nm": {"ε1": -3.1, "ε2": 8.5}, "interband_ε2": {"0.5 eV": 18, "0.75 eV": 11, "1 eV": 30, "1.25 eV": 34, "1.5 eV": 13, "2 eV": 7.8, "3 eV": 5.1, "5 eV": 7.6}, "plasmonic_quality_−ε1/ε2_at_633_nm": 0.37, "colour_CIELAB": {"L*": 71, "a*": 2, "b*": 16, "C*": 16}, "sunlight_absorbed_by_an_opaque_piece_percent": 49, "daylight_through_a_10_nm_film_percent": 53, "width_of_hyperbolic_range_eV": 0.42, "absorption_of_a_small_sphere_in_water_um2_per_um3": {"400 to 700 nm": 25, "700 to 1350 nm": 5.7}, "mean_interband_ε2_from_800_to_2500_nm": 22}, "structure": {"cell": {"a": 4.115, "c": 8.379}, "sites": [["Sr", "1a", 0, 0, 0], ["Y", "1b", 0, 0, 0.5], ["Pt", "2d", "1/3", "2/3", 0.2725], ["P", "2d", "1/3", "2/3", 0.7359]], "relaxed_in": "r²SCAN", "starting_structure": "a guess, made by putting other elements into a structure that a learned potential had relaxed, and scaling its cell"}, "ground_state": {"method": "r²SCAN", "program": "dft", "energy_above_hull_meV_per_atom": 0, "magnetic_order": "none"}, "notes_on_the_results": {"notes": ["The free electrons' plasma energy is 4.05 eV (4.9 across c and 0.6 along c). The plasmon is given for light polarised across c, where the crystal conducts best. That polarisation's ε₁ first rises through zero at 0.85 eV, but with an ε₂ of 22 that is too damped to count as a plasmon. The lowest zero that is sharp, or has little loss, is the plasmon at 15.74 eV.", "Up to 8 eV, the mean ε₂ of the transitions between bands has local peaks of 39 at 1.2 eV and 9.3 at 3.9 eV. For light polarised across c, the ε₂ of the transitions between bands is already over 1 at 0.3 eV, the lowest energy that is looked at, so no onset is given. A clear window, in which it stays under 1 just above the plasmon, is looked for only where the plasmon lies under 5 eV.", "At 633 nm, by axis, ε is −7.0 + 9.3i across c and 4.7 + 6.7i along c. Depending on the polarisation, it reflects 61% across c and 29% along c, a contrast of 32 points.", "Between 0.5 and 5 eV, a small sphere of it in water absorbs with its most prominent peak at 2.56 eV, where its cross-section for each volume is 32 μm² per μm³ and ε is −1.3 + 5.6i for the polarisation that absorbs most. By 5 eV that cross-section has risen further, to 51. The sphere's plasmon needs ε₁ near −3.5 and a small ε₂.", "From 0.3 eV, the lowest energy that is looked at, to 0.72 eV the crystal is hyperbolic: ε₁ is negative for one polarisation and positive for another, and in both larger in size than ε₂. The loss matters least at 0.33 eV, where ε is −163 + 87i across c and 16 + 8.5i along c. Its upper end is set by the negative ε₁, and just beyond it ε is −22 + 23i across c."]}, "run_times": {"this_property": ["r²SCAN single point with independent-particle optics (6 atoms, 576 k-points, 90 bands, k·p interpolation between the k-points): 33 s on 4 vCPUs (AMD EPYC)."]}}